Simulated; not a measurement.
{"formula": "Pb3TiO5", "space_group": "P2_1", "property": "effective masses", "method": {"name": "r²SCAN without spin–orbit coupling or phonons, as the bare bands' conductivity masses, averaged over each edge's carriers at 300 K", "program": "The DFT code and BoltzTraP2 26.3.1", "known_error": "Without spin–orbit coupling, masses in compounds of Tl, Pb, Bi, Po or At can be far off, and in our tests on two lead chalcogenides were about four times the measured ones or more."}, "notes": ["A carrier's mass is the harmonic mean over directions.", "The distance to the next band is the least at one k-point, among the states within 0.1 eV of the edge.", "Spin–orbit coupling on its heavy atoms can change the masses markedly.", "Coordinates of k are in the reciprocal axes of the conventional cell.", "The remaining notes are on the crystal's structure and ground state.", "In a wide-gap oxide of Ti, V, Nb, Ta, Mo or W, the gap in r²SCAN is typically 0 to 15% below the measured edge of absorption, by our tests.", "With spin–orbit coupling a gap in r²SCAN is usually too narrow, so it needn't be nearer the real one than the gap without."], "values": {"electron_mass_mₑ": 1.1, "electron_masses_by_direction_mₑ": {"at 15° from [10−1]": 0.88, "along b": 1.0, "at 17° from [101]": 1.7}, "electron_density_of_states_mass_mₑ": 1.8, "effective_density_of_conduction_states_at_300_K_per_cm3": 5.9e+19, "conduction_bottom_at": "near k = (0.26, 0, 0.31)", "distance_to_the_next_conduction_band_eV": 0.23, "hole_mass_mₑ": 1.7, "hole_masses_by_direction_mₑ": {"at 6° from the normal to the ab plane": 1.4, "at 6° from a": 1.7, "along b": 2.2}, "hole_density_of_states_mass_mₑ": 1.6, "effective_density_of_valence_states_at_300_K_per_cm3": 5e+19, "valence_top_at": "zone-boundary point k = (0, 0, 0.5)", "distance_to_the_next_valence_band_eV": 0.14}, "structure": {"cell": {"a": 5.459, "b": 10.56, "c": 5.65, "beta": 93.63}, "sites": [["Pb", "2a", 0.0222, 0, 0.0096], ["Pb", "2a", 0.0091, 0.2711, 0.5024], ["Pb", "2a", 0.4727, 0.5167, 0.5488], ["Ti", "2a", 0.4714, 0.2793, 0.0465], ["O", "2a", 0.1436, 0.9558, 0.3947], ["O", "2a", 0.2014, 0.8154, 0.9011], ["O", "2a", 0.3266, 0.3598, 0.7862], ["O", "2a", 0.3191, 0.3471, 0.2959], ["O", "2a", 0.4117, 0.1117, 0.0399]], "relaxed_in": "r²SCAN", "starting_structure": "a calculated one from the Open Quantum Materials Database"}, "ground_state": {"method": "r²SCAN", "program": "dft", "energy_above_hull_meV_per_atom": 32, "magnetic_order": "none"}, "run_times": {"this_property": ["r²SCAN single point with band energies, 5 runs (18 atoms, 36 k-points): from 13 s (bands at 62 k-points) to 39 s (bands at 320 k-points) on 16 vCPUs (AMD EPYC), summing to 2.5 min.", "r²SCAN single point with band energies, 2 runs (18 atoms, 36 k-points): 14 s (bands at 1 k-point) and 17 s (bands at 5 k-points) on 4 vCPUs (AMD EPYC).", "BoltzTraP2, band interpolation and Boltzmann transport (18 atoms, 5 bands, 557 irreducible k-points): 25 s on 4 vCPUs (AMD EPYC).", "Together these used 44 vCPU-minutes."]}}